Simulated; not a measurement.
{"formula": "ZrPdZnAl", "space_group": "F-43m", "property": "Bader charges", "method": {"name": "r²SCAN, with Bader's analysis of the density", "program": "our DFT code", "known_error": "In our tests on over 100 crystals, our DFT code's and VASP's mean charges of an element differed by 0.01 e in the median, and by about 0.3 e at most, in perchlorates, where our DFT code's match a calculation with all the electrons."}, "notes": ["A Bader charge is not an oxidation state: in a salt it's usually smaller, and in an alloy it also counts how the atoms share the space.", "Our own script averages the atoms' charges, and gives any maximum of the density on a bond between two like atoms of a non-metal or metalloid to those atoms.", "Electrons between the atoms, as in an electride, count as an atom's unless the density has a maximum there."], "structure": {"cell": {"a": 6.401}, "sites": [["Zr", "4a", 0, 0, 0], ["Pd", "4c", 0.25, 0.25, 0.25], ["Zn", "4d", 0.75, 0.75, 0.75], ["Al", "4b", 0.5, 0.5, 0.5]], "relaxed_in": "r²SCAN", "starting_structure": "a calculated one from the Alexandria database"}, "values": {"mean_charges_e": {"Zr": 1.51, "Pd": -1.74, "Zn": -0.69, "Al": 0.92}, "mean_basin_volumes_Å3": {"Zr": 13.9, "Pd": 22.8, "Zn": 17.1, "Al": 11.7}}, "ground_state": {"method": "r²SCAN", "program": "our DFT code", "energy_above_hull_meV_per_atom": 73, "magnetic_order": "none"}, "run_times": {"this_property": ["Our DFT code, r²SCAN single point with Bader charges (4 atoms, 15×15×15 k-mesh): 15 s on 4 vCPUs (AMD EPYC)."]}}